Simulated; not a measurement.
{"formula": "TiFeRh2", "space_group": "P4/mmm", "property": "electric field gradients and quadrupole couplings", "method": {"name": "r²SCAN", "program": "dft", "known_error": "In our tests on 74 crystals, none a known magnet or with a U, 83 quadrupole couplings lay typically 10% from the measured ones, but small ones can be far off, and in four salts with nearly degenerate d orbitals Fe's Mössbauer splittings were mostly 1.6 to 3 times too large."}, "notes": ["The gradients are for atoms at rest. Vzz is the tensor's principal value of largest size. A coupling is the size of eQVzz/h, for the isotope's tabulated quadrupole moment Q (Stone, IAEA, INDC(NDS)-0833, 2021).", "The gradients are those of the magnetic state, whose order, uneven filling of the orbitals or slight distortion can give a site a gradient or an asymmetry that the structure's symmetry forbids. Where it makes a site's atoms differ, the largest is given. An NQR line leaves out the hyperfine field of that order, which would split it.", "The remaining notes are on the crystal's structure and ground state.", "r²SCAN puts the magnetic metals Cr, Fe and Co too low in energy beside many of their compounds, so one that has been made can seem unstable, most of all where that element is among its competing phases.", "r²SCAN can give a metal moments that are too large, or that the real one lacks, and can choose the wrong order."], "caution": "Some of these results are doubtful; see the notes after them.", "structure": {"cell": {"a": 4.025, "c": 3.4}, "sites": [["Ti", "1a", 0, 0, 0], ["Fe", "1c", 0.5, 0.5, 0], ["Rh", "2e", 0, 0.5, 0.5]], "relaxed_in": "r²SCAN", "starting_structure": "a calculated one from the Alexandria database"}, "values": {"sites": {"Ti": {"Vzz_1e21_V_per_m2": -0.63, "asymmetry": 0.0, "Vzz_axis": "along c", "isotope": "49Ti", "quadrupole_coupling_size_MHz": 3.78, "highest_NQR_line_MHz": 0.809}, "Fe": {"Vzz_1e21_V_per_m2": 2.78, "asymmetry": 0.0}, "Rh": {"Vzz_1e21_V_per_m2": -6.76, "asymmetry": 0.84}}}, "ground_state": {"method": "r²SCAN", "program": "dft", "energy_above_hull_meV_per_atom": 46, "magnetic_order": "antiferromagnetic"}, "notes_on_the_results": {"notes": ["At Fe and Rh, a coarser mesh of k-points may change the gradient by up to a quarter, or by 0.04 × 10²¹ V/m² where it is small.", "Where the asymmetry is near 1, Vzz's sign and axis say little."]}, "run_times": {"this_property": ["r²SCAN single point with electric field gradients, 2 runs (8 atoms, spin-polarised): 36 s (1,664 k-points) and 64 s (3,400 k-points) on 16 vCPUs (AMD EPYC)."]}}